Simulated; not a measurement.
{"material": "amorphous SiO₂/largely crystalline HfO₂ with an oxide layer of 50% Ba and 50% Pa", "family": "dipole layers between amorphous silica and largely crystalline hafnia", "design": {"dopant": "Ba", "codopant": "Pa", "share": 50}, "added_cations_1e14_per_cm2": {"Ba": 3.63, "Pa": 3.63}, "method": "Learned potentials made this structure. NEP89 quenched the two films, and PET-MAD relaxed them, and then, with every mass set to 25 u, melted the middle of the stack at 5000 K, held it at 3200 K for 4.5 ps, cooled it to 1400 K in 9 ps and then to 100 K, and relaxed it. r²SCAN at 500 eV (PAW, Γ point, dipole correction) then relaxed it for up to 12 steps, towards 0.12 eV/Å. Atoms tagged 0 stayed where the potentials put them, and those tagged 2 moved as one body. The undoped stacks' and crystalline oxides' values were calculated beforehand in the DFT code, with the same PAW files. A threshold shift is the vacuum step of a blank, which is the same stack with a layer of HfO₂, less this stack's.", "check_against_measurements": "This method missed its check: for six elements, differences between mean shifts were 0.32 V off, where 0.25 was allowed and predicting no change gives 0.44. That supports a large change's direction, and not its size. The other quantities are unchecked. No measured shift was compared for Ba. No measured shift was compared for Pa.", "limits": "There is no silicon channel, gate metal or fixed charge, and the layer was put at the interface by hand. The potentials have no explicit long-range electrostatics. PET-MAD's energies favour large dipoles more than r²SCAN's do, so it probably exaggerates differences between layers. The slab's free faces can set its gap. The melt's height is fixed by an assumed volume for each oxide, which the added thickness mostly repeats.", "note": "This is one small glass. Its step scatters from glass to glass by 0.6 to 1.2 V, depending on the layer, so only the mean of many is a prediction. A state's shares are as the DFT code divides it among the atoms, and another division would give other shares.", "zero_of_the_shifts": "The blank only adds HfO₂ to HfO₂, which should shift nothing, yet its vacuum step lies 0.26 ± 0.05 V from that of the stack with no layer, for an unknown cause. So the zero of these shifts is unsure by about that much, and those from the blank were mostly more negative than the measured ones.", "threshold_shift_of_all_cells_V": {"mean": -0.665, "standard_error": 0.073, "cells": 128, "mean_from_the_stack_with_no_layer": -0.401}, "r2SCAN": {"vacuum_step_hafnia_less_silica_eV": -1.634, "slab_gap_eV": 2.981, "highest_filled_state_shares": {"O": 0.94, "Si": 0.01, "Hf": 0.02, "Pa": 0.03, "Ba": 0.0}, "lowest_empty_state_shares": {"O": 0.08, "Si": 0.0, "Hf": 0.0, "Pa": 0.92, "Ba": 0.0}, "threshold_shift_V": -0.191, "largest_force_left_eV_per_angstrom": 0.082, "dopants": {"Ba": {"effective_coordination_number": 5.48, "oxygen_bond_angstrom": 2.728, "share_of_its_oxygens_on_Si": 0.41, "share_of_its_oxygens_on_Hf": 0.47}, "Pa": {"effective_coordination_number": 5.36, "oxygen_bond_angstrom": 2.169, "share_of_its_oxygens_on_Si": 0.33, "share_of_its_oxygens_on_Hf": 0.52}}, "Si_O_Si_bridges": 42, "oxygens_on_one_Si": 12, "O_O_bonds": 0}, "structure_from_the_learned_potentials": {"cell_angstrom": [10.5, 10.5, 30.0], "elements": "O Si O O O O O O Si Si O O O Si O O O Si O O Si O O O Si Si O Si Si Si Si O O O O O O Si Si O Si O Si O O O O O Si Si O O O Si O O O Si O O Si O Si O O Si Si O O O O O Hf O O O Hf O O O O O O O O O Hf O Hf O O O O O O O Hf O O O O O Hf O Hf O O O Hf O Hf Hf Hf O O O Hf O Hf Hf O O O Hf Hf O Hf O Hf O O Hf O O O Hf O Hf Hf Hf O Hf O O O Pa Pa O Pa O Ba O O O Ba O O O O O Ba Pa O O Ba O", "tags": "1100001100011111010100011011000110001000100101011100010010010101011010002121112222112222121221221112211112122222121211112112212221221111121221111111111111111111111111", "positions_angstrom": [[0.6, 7.921, 15.552], [0.857, 1.038, 9.474], [7.84, 9.416, 5.79], [8.157, 5.403, 7.579], [1.144, 0.239, 6.036], [3.814, 4.537, 5.777], [7.224, 9.017, 10.4], [7.21, 0.848, 9.456], [5.002, 1.686, 6.312], [2.759, 5.348, 6.74], [5.724, 2.92, 5.566], [6.459, 0.34, 12.152], [4.878, 10.279, 10.191], [5.074, 0.895, 11.375], [4.064, 5.297, 12.63], [5.923, 6.993, 12.441], [7.448, 3.324, 9.088], [9.667, 5.383, 11.45], [1.737, 1.59, 8.159], [4.054, 1.27, 12.486], [8.158, 5.497, 5.952], [0.932, 2.723, 5.838], [3.029, 6.828, 6.158], [9.282, 5.058, 9.899], [7.686, 9.81, 11.767], [9.995, 9.21, 8.842], [9.987, 8.515, 10.274], [1.196, 6.374, 15.644], [6.322, 9.556, 6.356], [4.019, 7.942, 6.774], [8.679, 4.283, 8.629], [5.134, 5.748, 10.2], [0.434, 6.395, 11.55], [1.177, 5.092, 6.638], [6.14, 9.698, 7.974], [0.122, 8.522, 5.794], [0.655, 1.776, 13.21], [4.744, 5.787, 8.636], [5.435, 4.437, 6.021], [9.903, 0.354, 8.892], [4.621, 6.44, 11.628], [5.652, 0.36, 5.696], [0.051, 3.935, 6.416], [3.618, 3.589, 14.502], [9.838, 3.474, 7.811], [5.468, 2.32, 10.559], [8.956, 8.503, 7.83], [1.601, 10.342, 10.33], [0.703, 2.899, 12.04], [6.348, 2.179, 9.178], [4.578, 7.365, 8.21], [5.369, 8.294, 5.942], [9.338, 4.465, 5.462], [7.451, 7.053, 13.007], [8.583, 6.984, 5.551], [2.973, 9.179, 6.683], [0.672, 2.276, 10.526], [1.333, 9.26, 6.64], [5.412, 1.902, 7.857], [1.976, 3.847, 12.379], [9.041, 8.372, 6.208], [9.028, 0.172, 11.922], [1.845, 1.586, 6.539], [7.98, 8.566, 12.761], [5.596, 4.886, 7.583], [2.873, 4.592, 13.519], [6.328, 9.987, 9.487], [3.397, 1.702, 6.129], [1.016, 9.166, 13.005], [3.217, 5.222, 8.322], [0.969, 8.95, 8.197], [6.674, 5.241, 5.322], [6.516, 7.708, 24.252], [10.2, 5.722, 15.887], [10.472, 5.97, 24.625], [2.969, 9.449, 16.626], [8.124, 9.604, 19.101], [9.342, 2.486, 20.943], [2.414, 9.466, 24.672], [5.219, 9.457, 24.621], [2.732, 4.211, 22.848], [0.013, 4.222, 22.662], [7.92, 2.179, 17.153], [7.094, 0.979, 19.948], [2.415, 5.96, 24.666], [7.988, 0.712, 22.861], [6.514, 0.709, 24.248], [7.66, 9.462, 24.678], [0.22, 4.19, 20.462], [0.019, 0.713, 22.665], [7.728, 6.543, 17.382], [10.464, 2.473, 24.616], [2.738, 0.711, 22.857], [0.538, 0.318, 15.726], [5.269, 7.703, 22.663], [7.991, 7.716, 22.867], [7.441, 0.564, 16.013], [8.62, 1.492, 14.58], [6.99, 9.729, 17.493], [5.262, 4.208, 22.655], [2.408, 2.465, 24.667], [5.762, 0.922, 15.22], [5.23, 0.506, 20.46], [9.696, 9.516, 20.95], [2.516, 6.028, 18.927], [0.021, 7.727, 22.672], [1.229, 7.854, 19.047], [7.985, 4.217, 22.855], [3.853, 5.96, 23.138], [7.656, 2.462, 24.667], [9.103, 5.966, 23.151], [1.265, 4.214, 24.245], [8.933, 7.453, 16.037], [5.268, 0.704, 22.66], [4.365, 0.953, 18.76], [5.218, 5.953, 24.617], [4.998, 7.73, 20.513], [1.566, 0.332, 19.169], [10.428, 7.543, 20.56], [7.956, 5.776, 19.215], [5.213, 2.461, 24.614], [9.45, 0.77, 18.915], [4.09, 7.364, 18.787], [1.27, 7.716, 24.255], [1.265, 0.715, 24.25], [3.909, 5.966, 21.044], [3.854, 9.461, 23.144], [7.66, 5.959, 24.676], [9.098, 2.466, 23.142], [9.309, 4.206, 18.893], [10.47, 9.474, 24.636], [3.849, 2.462, 23.137], [4.355, 2.465, 20.942], [8.686, 7.663, 19.561], [3.993, 9.464, 21.055], [8.141, 2.447, 19.094], [1.401, 4.213, 18.756], [6.51, 4.21, 24.243], [0.181, 0.845, 20.53], [9.107, 9.466, 23.156], [2.739, 7.714, 22.86], [5.151, 4.387, 20.501], [1.276, 5.936, 20.623], [9.278, 5.794, 20.994], [3.476, 7.544, 11.358], [9.98, 0.003, 13.865], [1.136, 9.407, 17.339], [8.333, 5.962, 12.196], [1.422, 8.331, 11.169], [2.199, 6.29, 16.919], [10.292, 3.123, 16.181], [6.783, 3.9, 19.445], [8.532, 9.367, 15.227], [9.581, 8.868, 17.571], [3.104, 1.034, 14.795], [1.403, 2.497, 20.695], [6.36, 6.184, 20.35], [9.931, 3.932, 12.164], [7.575, 6.812, 14.602], [6.377, 9.125, 20.106], [5.999, 2.945, 13.627], [2.788, 2.371, 18.818], [1.958, 5.734, 14.336], [3.956, 4.417, 18.904], [5.14, 8.059, 16.618], [2.129, 2.251, 16.969]]}, "structure_after_r2SCAN": {"cell_angstrom": [10.5, 10.5, 30.0], "elements": "O Si O O O O O O Si Si O O O Si O O O Si O O Si O O O Si Si O Si Si Si Si O O O O O O Si Si O Si O Si O O O O O Si Si O O O Si O O O Si O O Si O Si O O Si Si O O O O O Hf O O O Hf O O O O O O O O O Hf O Hf O O O O O O O Hf O O O O O Hf O Hf O O O Hf O Hf Hf Hf O O O Hf O Hf Hf O O O Hf Hf O Hf O Hf O O Hf O O O Hf O Hf Hf Hf O Hf O O O Pa Pa O Pa O Ba O O O Ba O O O O O Ba Pa O O Ba O", "tags": "1100001100011111010100011011000110001000100101011100010010010101011010002121112222112222121221221112211112122222121211112112212221221111121221111111111111111111111111", "positions_angstrom": [[0.614, 7.661, 15.553], [0.864, 1.021, 9.468], [7.84, 9.416, 5.79], [8.157, 5.403, 7.579], [1.144, 0.239, 6.036], [3.814, 4.537, 5.777], [7.263, 9.013, 10.37], [7.216, 0.853, 9.448], [5.002, 1.686, 6.312], [2.759, 5.348, 6.74], [5.724, 2.92, 5.566], [6.456, 0.339, 12.11], [4.89, 10.24, 10.165], [5.057, 0.872, 11.334], [4.108, 5.2, 12.64], [5.953, 6.91, 12.394], [7.448, 3.324, 9.088], [9.73, 5.372, 11.432], [1.737, 1.59, 8.159], [4.03, 1.198, 12.448], [8.158, 5.497, 5.952], [0.932, 2.723, 5.838], [3.029, 6.828, 6.158], [9.292, 5.048, 9.9], [7.681, 9.804, 11.746], [9.995, 9.21, 8.842], [10.037, 8.477, 10.258], [1.166, 6.103, 15.58], [6.322, 9.556, 6.356], [4.019, 7.942, 6.774], [8.679, 4.283, 8.629], [5.133, 5.694, 10.191], [0.522, 6.36, 11.484], [1.177, 5.092, 6.638], [6.14, 9.698, 7.974], [0.122, 8.522, 5.794], [0.605, 1.725, 13.24], [4.744, 5.787, 8.636], [5.435, 4.437, 6.021], [9.903, 0.354, 8.892], [4.638, 6.345, 11.629], [5.652, 0.36, 5.696], [0.051, 3.935, 6.416], [3.676, 3.426, 14.472], [9.838, 3.474, 7.811], [5.447, 2.3, 10.538], [8.956, 8.503, 7.83], [1.62, 10.316, 10.298], [0.709, 2.833, 12.054], [6.346, 2.18, 9.17], [4.578, 7.365, 8.21], [5.369, 8.294, 5.942], [9.338, 4.465, 5.462], [7.458, 7.027, 12.985], [8.583, 6.984, 5.551], [2.973, 9.179, 6.683], [0.657, 2.234, 10.533], [1.333, 9.26, 6.64], [5.412, 1.902, 7.857], [2.05, 3.696, 12.327], [9.041, 8.372, 6.208], [9.046, 0.123, 11.895], [1.845, 1.586, 6.539], [7.897, 8.579, 12.784], [5.596, 4.886, 7.583], [2.925, 4.422, 13.487], [6.35, 9.985, 9.477], [3.397, 1.702, 6.129], [1.085, 9.093, 12.932], [3.217, 5.222, 8.322], [0.969, 8.95, 8.197], [6.674, 5.241, 5.322], [6.498, 7.329, 24.175], [10.159, 5.457, 15.752], [10.454, 5.59, 24.549], [2.949, 9.111, 16.543], [8.123, 9.241, 19.006], [9.323, 2.118, 20.881], [2.396, 9.087, 24.596], [5.201, 9.078, 24.545], [2.715, 3.831, 22.772], [-0.005, 3.842, 22.585], [7.879, 1.845, 17.126], [7.117, 0.575, 19.895], [2.397, 5.581, 24.59], [7.971, 0.332, 22.784], [6.497, 0.33, 24.172], [7.643, 9.083, 24.602], [0.204, 3.832, 20.387], [0.002, 0.334, 22.588], [7.764, 6.208, 17.316], [10.447, 2.094, 24.539], [2.721, 0.332, 22.781], [0.558, 0.067, 15.674], [5.252, 7.324, 22.587], [7.973, 7.336, 22.791], [7.423, 0.28, 15.945], [8.601, 1.286, 14.571], [7.026, 9.355, 17.37], [5.244, 3.828, 22.579], [2.391, 2.086, 24.591], [5.752, 0.658, 15.148], [5.241, 0.109, 20.379], [9.678, 9.156, 20.866], [2.487, 5.668, 18.854], [0.003, 7.348, 22.596], [1.232, 7.515, 18.974], [7.967, 3.838, 22.779], [3.835, 5.581, 23.062], [7.638, 2.083, 24.59], [9.085, 5.586, 23.075], [1.247, 3.835, 24.169], [8.945, 7.216, 16.006], [5.25, 0.325, 22.584], [4.388, 0.575, 18.7], [5.2, 5.574, 24.541], [4.973, 7.359, 20.423], [1.592, -0.014, 19.158], [10.42, 7.189, 20.471], [7.948, 5.414, 19.143], [5.196, 2.082, 24.538], [9.472, 0.425, 18.825], [4.09, 6.965, 18.695], [1.253, 7.336, 24.179], [1.248, 0.335, 24.173], [3.888, 5.603, 20.972], [3.836, 9.082, 23.067], [7.643, 5.579, 24.6], [9.081, 2.087, 23.065], [9.304, 3.834, 18.808], [10.453, 9.094, 24.56], [3.831, 2.082, 23.061], [4.322, 2.091, 20.846], [8.671, 7.298, 19.497], [3.98, 9.086, 20.982], [8.125, 2.083, 19.054], [1.405, 3.842, 18.698], [6.493, 3.831, 24.167], [0.158, 0.48, 20.467], [9.089, 9.087, 23.079], [2.722, 7.334, 22.784], [5.148, 4.04, 20.435], [1.248, 5.577, 20.546], [9.258, 5.419, 20.911], [3.498, 7.46, 11.372], [9.987, -0.138, 13.836], [1.146, 9.164, 17.309], [8.445, 6.022, 12.194], [1.478, 8.288, 11.109], [2.133, 5.903, 16.865], [10.329, 2.851, 16.231], [6.784, 3.528, 19.414], [8.642, 9.184, 15.185], [9.604, 8.543, 17.539], [3.117, 0.786, 14.747], [1.384, 2.138, 20.624], [6.336, 5.816, 20.255], [9.989, 3.932, 12.164], [7.53, 6.732, 14.571], [6.336, 8.741, 19.95], [6.062, 2.765, 13.64], [2.814, 2.014, 18.832], [1.963, 5.533, 14.272], [3.949, 4.038, 18.856], [5.122, 7.713, 16.525], [2.166, 1.83, 16.99]]}, "run_times": ["melt and quench of 2 cells with the learned potential PET-MAD, 64 runs (166 atoms): 2,533 to 7,048 s each on 4 vCPUs (AMD EPYC, Intel Xeon).", "r²SCAN relaxation, 128 runs (166 atoms): 292 to 1,799 s each on 16 vCPUs (AMD EPYC, Intel Xeon).", "HSE06 single point, 4 runs (166 atoms): 450 to 884 s each on 16 vCPUs (AMD EPYC, Intel Xeon)."]}